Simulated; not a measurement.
{"formula": "Sr2PtSn2", "space_group": "C2/m", "property": "Bader charges", "method": {"name": "r²SCAN, with Bader's analysis of the density", "program": "our DFT code", "known_error": "In our tests on over 100 crystals, our DFT code's and VASP's mean charges of an element differed by 0.01 e in the median, and by about 0.3 e at most, in perchlorates, where our DFT code's match a calculation with all the electrons."}, "notes": ["Sites are numbered by element in the order of the structure's list, and are given only where an element's atoms differ by 0.05 e or more.", "A Bader charge is not an oxidation state: in a salt it's usually smaller, and in an alloy it also counts how the atoms share the space.", "Our own script averages the atoms' charges, and gives any maximum of the density on a bond between two like atoms of a non-metal or metalloid to those atoms.", "Electrons between the atoms, as in an electride, count as an atom's unless the density has a maximum there.", "The values leave out spin–orbit coupling."], "values": {"mean_charges_e": {"Sr": 1.36, "Pt": -1.52, "Sn": -0.6}, "charges_of_unlike_sites_e": {"Sn1": -0.06, "Sn2": -1.13}, "mean_basin_volumes_Å3": {"Sr": 20.7, "Pt": 31.7, "Sn": 35.2}}, "structure": {"cell": {"a": 11.743, "b": 4.741, "c": 11.616, "beta": 117.38}, "sites": [["Sr", "4i", 0.0008, 0, 0.1684], ["Sr", "4i", 0.1886, 0, 0.6146], ["Pt", "4i", 0.2804, 0, 0.1581], ["Sn", "4i", 0.3325, 0, 0.9442], ["Sn", "4i", 0.4857, 0, 0.6205]], "relaxed_in": "r²SCAN", "starting_structure": "a calculated one from the Alexandria database"}, "ground_state": {"method": "r²SCAN", "program": "our DFT code", "energy_above_hull_meV_per_atom": 20, "magnetic_order": "none"}, "run_times": {"this_property": ["Our DFT code, r²SCAN single point with Bader charges (10 atoms, 384 k-points): 17 s on 16 vCPUs (AMD EPYC)."]}}